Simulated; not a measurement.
{"formula": "Si3Cl8", "space_group": "F-43c", "property": "band gap under pressure", "method": {"name": "r²SCAN+rVV10, from cells of slightly less and more volume with the shape and atoms relaxed, at 0 K", "program": "dft", "known_error": "In our tests of r²SCAN on nine mostly stiff crystals without moments, the gap's dE/d ln V was on average 1.0 eV from the measured one and its dE/dP 7 meV per GPa, though a soft crystal's error per GPa can be many times that."}, "notes": ["Its molecules, chains or layers are only weakly bound to one another, so the modulus, and any slope per GPa, is rough.", "The remaining notes are on the crystal's structure and ground state.", "In a crystal of molecules, the gap in r²SCAN+rVV10 was typically 35 to 45% narrower than by G₀W₀ in our tests."], "caution": "Some of these results are doubtful; see the notes after them.", "values": {"gap_slope_with_pressure_meV_per_GPa": -48.3, "gap_slope_with_log_volume_eV": 0.43, "least_direct_gap_slope_with_log_volume_eV": 0.43, "hydrostatic_bulk_modulus_GPa": 8.8}, "structure": {"cell": {"a": 16.966}, "sites": [["Si", "8a", 0, 0, 0], ["Si", "8b", 0.25, 0.25, 0.25], ["Si", "32e", 0.0796, 0.0796, 0.0796], ["Cl", "32e", 0.3187, 0.3187, 0.3187], ["Cl", "96h", 0.0175, 0.1173, 0.1751]], "relaxed_in": "r²SCAN+rVV10", "starting_structure": "a measured one from the Crystallography Open Database"}, "ground_state": {"method": "r²SCAN+rVV10", "program": "dft", "energy_above_hull_meV_per_atom": 23, "band_gap_eV": 5.16, "magnetic_order": "none"}, "notes_on_the_results": {"notes": ["With 2% less and more volume (steps of 0.02 in ln V), and the shape and atoms relaxed, the pressure changes by +0.19 and −0.16 GPa, which is a bulk modulus of 8.8 GPa.", "The r²SCAN+rVV10 gap changes by −9 meV when squeezed and by +8 meV when stretched, so dE/d ln V is 0.43 eV and dE/dP is −48.3 meV per GPa.", "The gap stays direct, so the least direct gap has nearly the same slope.", "A slope of under 1 eV in the volume is within the method's error, so even its sign is unsure.", "The remaining notes are on the crystal's structure and ground state.", "Its volume ends 6% smaller than in the measured structure from which it began. The calculation leaves out thermal and zero-point expansion."]}, "run_times": {"this_property": ["r²SCAN+rVV10 relaxation in a fixed cell, 3 runs (44 atoms, 4×4×4 k-mesh): from 36 s (1 step) to 96 s (4 steps) on 16 vCPUs (Intel Xeon), summing to 3.3 min.", "r²SCAN+rVV10 single point with band energies, 3 runs (44 atoms, 2×2×2 k-mesh, bands at 6 k-points): 13 to 19 s each on 16 vCPUs (Intel Xeon), summing to 49 s.", "Together these used 65 vCPU-minutes."]}}